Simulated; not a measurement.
{"material": "amorphous La₀.₇Sc₀.₃O₁.₀₉N₀.₂₇ on 4H-SiC", "family": "amorphous insulators on GaN and silicon carbide", "design": {"channel": "4H-SiC", "host": "La", "guest": "Sc", "share": 0.3, "nitrogen": 0.2}, "what": "one cell of amorphous La₀.₇Sc₀.₃O₁.₀₉N₀.₂₇", "formula": "La28Sc12N10O45", "method": "Quenched from the melt with the learned potential PET-MAD, which also gave the vibrations, and relaxed with its cell in r²SCAN (our DFT code). The gap with vibrations is from one snapshot, so its difference from the gap at rest is noisy. A gap is at Γ. It passes over one filled level for every 20 anions, and up to as many empty ones that are spread over fewer than ten atoms. The optical permittivity is from r²SCAN in VASP.", "check_against_measurements": {"summary": "Barriers for holes were compared with 18 photoemission values from three groups, mostly of simple oxides on GaN. A change of insulator within one group's values was 0.63 eV off, against 1.03 eV for predicting no change, but among the metal oxides alone it was hardly better than predicting no change. Barriers for electrons failed the same check (1.6 eV off, no better than no change), and oxynitrides, the interface's own dipole and the other properties are unchecked.", "properties": {"barrier for holes": {"bar": "missed, with an error in a change of 0.63 eV, where 0.5 was allowed and predicting no change gives 1.03", "least_change_taken_as_resolved": "0.65 eV"}}, "failed": {"barrier for electrons": "an error in a change of 1.63 eV, against a bar of 0.50 and 1.60 for predicting no change"}}, "known_limit": "Against 12 measured cases on GaN and SiC, ten of this method's conduction edges were within about 0.8 eV, as often high as low. MgO's was about 3 eV too low, and that of an oxide of Al and Ti 1.5 eV too high. So a change in the barrier for electrons between insulators was no better than predicting none.", "caveats": ["By our own rule, a cell is partly crystallised if its cations' strongest Bragg peak is over half a perfect crystal's. Glassy ones have 0.15 to 0.4 of it, and some lie between.", "The hybrid's gaps of these glasses can miss those of real films by about 2 eV either way. Silica's is 9.9 eV against a measured 8.9 (Afanas'ev and Stesmans, 2000), and MgO's barriers on GaN are 2.3 eV for holes and 0.1 for electrons, against a measured 1.2 and 2.8 (Supardan and colleagues, 2019)."], "quench_ps": 13.8, "partly_crystallised": false, "density_g_cm3": 5.501, "optical_permittivity_zz": 4.829, "gap_ev": {"r2scan": 2.691, "hse06": 3.487, "dielectric_dependent_pbe0": 3.903, "dielectric_dependent_pbe0_with_vibrations": 3.712}, "cations": {"La": {"anions_around": 6.071, "median_bond_angstrom": 2.472}, "Sc": {"anions_around": 5.0, "median_bond_angstrom": 2.083}}, "largest_force_left_ev_angstrom": 0.028, "structure_from_learned_potential": {"lattice_angstrom": [[11.684, 0.0, 0.0], [0.0, 11.684, 0.0], [0.0, 0.0, 11.684]], "sites_fractional": [["N", 0.649, 0.0887, 0.0068], ["La", 0.3655, 0.498, 0.4919], ["Sc", 0.8986, 0.9589, 0.2347], ["O", 0.1912, 0.7122, 0.8751], ["La", 0.581, 0.3793, 0.7546], ["La", 0.0431, 0.4933, 0.4263], ["N", 0.4074, 0.9144, 0.929], ["N", 0.8127, 0.878, 0.3678], ["O", 0.5503, 0.0572, 0.7496], ["O", 0.0393, 0.4225, 0.0517], ["La", 0.4419, 0.6243, 0.2345], ["O", 0.6303, 0.8575, 0.6292], ["Sc", 0.4153, 0.8806, 0.1067], ["O", 0.2208, 0.9526, 0.4052], ["Sc", 0.1153, 0.3085, 0.947], ["La", 0.4407, 0.1524, 0.6024], ["La", 0.7426, 0.7053, 0.7085], ["N", 0.6425, 0.7961, 0.8583], ["La", 0.6687, 0.499, 0.4495], ["N", 0.148, 0.2012, 0.2444], ["Sc", 0.3671, 0.3889, 0.9364], ["La", 0.5507, 0.6551, 0.961], ["O", 0.4275, 0.9693, 0.5054], ["O", 0.4562, 0.5291, 0.8296], ["O", 0.3943, 0.2819, 0.7578], ["Sc", 0.5355, 0.2671, 0.378], ["O", 0.6775, 0.5213, 0.6508], ["O", 0.8879, 0.8223, 0.6446], ["Sc", 0.2559, 0.867, 0.8409], ["O", 0.7758, 0.2199, 0.6467], ["La", 0.0482, 0.0494, 0.7369], ["O", 0.6156, 0.6717, 0.3566], ["N", 0.6908, 0.5681, 0.0755], ["O", 0.5193, 0.3496, 0.5414], ["N", 0.85, 0.9977, 0.8474], ["O", 0.9578, 0.0435, 0.5396], ["O", 0.1278, 0.967, 0.9059], ["O", 0.8474, 0.1218, 0.2525], ["Sc", 0.3002, 0.5962, 0.7987], ["La", 0.3184, 0.3024, 0.2069], ["La", 0.1951, 0.3579, 0.6904], ["La", 0.74, 0.7248, 0.1986], ["O", 0.241, 0.0907, 0.6251], ["O", 0.2592, 0.5681, 0.643], ["O", 0.4669, 0.4366, 0.3202], ["Sc", 0.5105, 0.8868, 0.7707], ["O", 0.0062, 0.1855, 0.0212], ["La", 0.8716, 0.4117, 0.6761], ["La", 0.1654, 0.0672, 0.0902], ["O", 0.7725, 0.3787, 0.8452], ["O", 0.6956, 0.3323, 0.3398], ["O", 0.3373, 0.6679, 0.3921], ["O", 0.5341, 0.3253, 0.9508], ["O", 0.3424, 0.0277, 0.165], ["O", 0.6182, 0.1187, 0.4307], ["La", 0.649, 0.0688, 0.2053], ["La", 0.1631, 0.583, 0.0587], ["O", 0.3715, 0.4893, 0.0848], ["N", 0.8075, 0.8917, 0.1007], ["O", 0.8998, 0.6015, 0.7856], ["La", 0.8632, 0.5131, 0.9768], ["O", 0.5138, 0.2208, 0.2073], ["O", 0.9743, 0.6662, 0.0501], ["O", 0.0518, 0.9048, 0.1709], ["Sc", 0.2725, 0.9231, 0.5751], ["La", 0.4618, 0.1279, 0.9358], ["Sc", 0.7161, 0.9336, 0.9545], ["O", 0.1359, 0.5726, 0.2598], ["Sc", 0.3729, 0.0227, 0.3403], ["O", 0.3674, 0.1861, 0.3971], ["O", 0.9797, 0.2955, 0.4079], ["O", 0.0466, 0.4835, 0.6259], ["La", 0.7512, 0.0176, 0.6784], ["N", 0.2152, 0.4584, 0.8689], ["La", 0.9649, 0.2869, 0.1962], ["O", 0.5103, 0.9348, 0.2725], ["La", 0.8187, 0.1973, 0.9314], ["O", 0.5501, 0.7659, 0.1226], ["O", 0.0478, 0.2607, 0.7843], ["O", 0.2154, 0.3728, 0.4797], ["O", 0.3621, 0.8303, 0.704], ["La", 0.1424, 0.1718, 0.436], ["La", 0.5985, 0.865, 0.4377], ["La", 0.6221, 0.3782, 0.1254], ["La", 0.1724, 0.767, 0.311], ["O", 0.0494, 0.7307, 0.4756], ["La", 0.0584, 0.6831, 0.6808], ["O", 0.14, 0.8776, 0.684], ["O", 0.804, 0.3312, 0.0812], ["O", 0.8537, 0.5013, 0.4837], ["Sc", 0.9381, 0.8706, 0.4933], ["La", 0.9772, 0.8464, 0.9856], ["O", 0.3026, 0.7543, 0.1482], ["La", 0.812, 0.189, 0.4476], ["N", 0.2754, 0.2486, 0.0075]]}, "structure_after_r2scan": {"lattice_angstrom": [[11.786, 0.013, -0.122], [0.013, 11.221, 0.193], [-0.122, 0.193, 12.076]], "sites_fractional": [["N", 0.638, 0.0894, 0.014], ["La", 0.364, 0.4854, 0.4891], ["Sc", 0.9089, 0.9682, 0.2336], ["O", 0.1828, 0.72, 0.8777], ["La", 0.573, 0.3963, 0.7661], ["La", 0.0388, 0.49, 0.4338], ["N", 0.3886, 0.9263, 0.9349], ["N", 0.8195, 0.8762, 0.3575], ["O", 0.5451, 0.0557, 0.7493], ["O", 0.0393, 0.4309, 0.0345], ["La", 0.449, 0.6311, 0.2455], ["O", 0.6136, 0.8451, 0.6333], ["Sc", 0.4157, 0.8948, 0.1078], ["O", 0.2252, 0.9401, 0.4094], ["Sc", 0.117, 0.3124, 0.9389], ["La", 0.4358, 0.1525, 0.6], ["La", 0.7395, 0.7082, 0.7245], ["N", 0.6232, 0.7903, 0.8597], ["La", 0.6716, 0.4953, 0.4609], ["N", 0.1577, 0.1978, 0.2334], ["Sc", 0.3631, 0.4075, 0.9461], ["La", 0.5311, 0.6662, 0.9811], ["O", 0.4238, 0.9611, 0.5185], ["O", 0.4525, 0.5469, 0.8359], ["O", 0.3996, 0.2831, 0.7517], ["Sc", 0.5447, 0.2581, 0.379], ["O", 0.6806, 0.5275, 0.6537], ["O", 0.8728, 0.84, 0.6335], ["Sc", 0.2427, 0.8802, 0.8405], ["O", 0.8449, 0.1816, 0.6449], ["La", 0.0368, 0.0598, 0.7105], ["O", 0.6247, 0.6726, 0.354], ["N", 0.6819, 0.5757, 0.0769], ["O", 0.5311, 0.3442, 0.5396], ["N", 0.8276, 0.9809, 0.861], ["O", 0.9896, 0.0427, 0.499], ["O", 0.1147, 0.9846, 0.8891], ["O", 0.8443, 0.1321, 0.2467], ["Sc", 0.3038, 0.6192, 0.7882], ["La", 0.3314, 0.2868, 0.1994], ["La", 0.2047, 0.3622, 0.6953], ["La", 0.7533, 0.7278, 0.1987], ["O", 0.238, 0.0902, 0.6197], ["O", 0.2693, 0.5654, 0.6421], ["O", 0.4623, 0.4352, 0.3228], ["Sc", 0.5016, 0.8778, 0.7621], ["O", 0.0108, 0.182, 0.0223], ["La", 0.8816, 0.3918, 0.6902], ["La", 0.1732, 0.0629, 0.0831], ["O", 0.7616, 0.3561, 0.8417], ["O", 0.6925, 0.3395, 0.3395], ["O", 0.3312, 0.655, 0.3846], ["O", 0.5267, 0.3392, 0.9574], ["O", 0.3513, 0.041, 0.1748], ["O", 0.631, 0.1055, 0.4371], ["La", 0.6498, 0.0485, 0.204], ["La", 0.1566, 0.5945, 0.0508], ["O", 0.3666, 0.5011, 0.0878], ["N", 0.8123, 0.9066, 0.1051], ["O", 0.9015, 0.5989, 0.7882], ["La", 0.8556, 0.5183, 0.9746], ["O", 0.5265, 0.2137, 0.218], ["O", 0.96, 0.6739, 0.0428], ["O", 0.0578, 0.9058, 0.173], ["Sc", 0.2666, 0.9154, 0.5761], ["La", 0.4566, 0.1359, 0.9226], ["Sc", 0.6903, 0.9211, 0.9718], ["O", 0.1061, 0.5744, 0.2578], ["Sc", 0.3746, 0.0084, 0.3502], ["O", 0.3759, 0.181, 0.3976], ["O", 0.9945, 0.2945, 0.3832], ["O", 0.0459, 0.4857, 0.6272], ["La", 0.7412, 0.0137, 0.6933], ["N", 0.2157, 0.4696, 0.8652], ["La", 0.9813, 0.2951, 0.1867], ["O", 0.5001, 0.9093, 0.2915], ["La", 0.8176, 0.1818, 0.9495], ["O", 0.581, 0.8222, 0.104], ["O", 0.0515, 0.2648, 0.7824], ["O", 0.2092, 0.3676, 0.488], ["O", 0.3482, 0.81, 0.7185], ["La", 0.1492, 0.1656, 0.4248], ["La", 0.6162, 0.8716, 0.4442], ["La", 0.63, 0.3723, 0.1289], ["La", 0.1658, 0.7626, 0.3063], ["O", 0.0445, 0.7226, 0.4775], ["La", 0.054, 0.6797, 0.6856], ["O", 0.1325, 0.8788, 0.68], ["O", 0.8098, 0.3387, 0.0787], ["O", 0.8496, 0.4323, 0.4993], ["Sc", 0.9393, 0.8699, 0.4855], ["La", 0.9665, 0.8671, 0.9802], ["O", 0.3107, 0.7604, 0.152], ["La", 0.8282, 0.2001, 0.4389], ["N", 0.2763, 0.2513, 0.0008]]}, "run_times": ["r²SCAN and HSE06 on the channel's crystal in our DFT code (8 atoms): 8 s on 16 vCPUs (Intel Xeon).", "melt, quench and vibrations of the glass with PET-MAD, 6 runs (95 atoms): 594 to 1,835 s each on 4 vCPUs (AMD EPYC, Intel Xeon).", "r²SCAN relaxation of the glass in our DFT code, 6 runs (95 atoms): 384 to 1,148 s each on 16 vCPUs (Intel Xeon).", "levels of the glass in our DFT code, once with HSE06 and twice with dielectric-dependent PBE0, 6 runs (95 atoms): 436 to 797 s each on 16 vCPUs (Intel Xeon).", "melt and quench of the insulator on the channel with PET-MAD, 10 runs (271 atoms): 497 to 1,590 s each on 16 vCPUs (AMD EPYC, Intel Xeon).", "r²SCAN relaxation of the stack in our DFT code, 10 runs (367 atoms): 360 to 826 s each on 16 vCPUs (Intel Xeon)."]}